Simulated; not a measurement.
{"formula": "Ba2FePaS5", "space_group": "Cmc2_1", "property": "magnetic ground state among collinear orders", "method": {"name": "r²SCAN+rVV10", "program": "dft", "known_error": "On insulators without a U in our tests, it told rightly whether a magnet has a net moment or is an antiferromagnet in 124 of 135, missed measured ordered moments by 0.4 μB on average, and gave an order to 9 of 22 that really have none. Its competing phases and elements may have used any of our builds. Put on one zero, their energies agreed within 0.13 meV per atom in nine of ten, but about one magnetic run in fifty ended in another state."}, "notes": ["The moments are spins alone, and a site's is that within a sphere whose radius is about 0.4 of its atom's shortest bond.", "A label such as S5 counts that element's sites, in the structure's order.", "The values with spin–orbit coupling rest on a further run, with no atom moved and the spins started along c. All the others leave it out.", "Few compounds of Pa have been made, so a missing competing phase is likelier than usual.", "Without a U, the gap in r²SCAN+rVV10 of a compound with moments on an open d shell can be several times too narrow.", "r²SCAN puts the magnetic metals Cr, Fe and Co too low in energy beside many of their compounds, so this crystal's energy above the hull may be too high."], "caution": "Some of these results are doubtful; see the notes after them.", "structure": {"cell": {"a": 4.078, "b": 17.461, "c": 12.866}, "sites": [["Ba", "4a", 0, 0.117, 0], ["Ba", "4a", 0, 0.1208, 0.355], ["Fe", "4a", 0, 0.4389, 0.251], ["Pa", "4a", 0, 0.188, 0.6718], ["S", "4a", 0, 0.0359, 0.6676], ["S", "4a", 0, 0.3032, 0.0306], ["S", "4a", 0, 0.3096, 0.3142], ["S", "4a", 0, 0.3389, 0.6771], ["S", "4a", 0, 0.4973, 0.41]], "relaxed_in": "r²SCAN+rVV10", "starting_structure": "a calculated one from the Alexandria database"}, "values": {"magnetic_order": "antiferromagnetic", "kind_of_order_is_decided_in_this_method": true, "net_moment_μB_per_formula_unit": 0.0, "site_moments_μB": {"Fe": [3.02, -3.02], "S5": [0.07, -0.07]}, "with_spin_orbit": {"sizes_of_spin_moments_μB": {"Fe": 3.01}}, "without_it_on_the_same_k_points": {"sizes_of_spin_moments_μB": {"Fe": 3.02}}, "list_of_orders": [{"order": "the ground state's order (spins opposed in all of the Fe–Fe pairs at 4.09 Å, none at 6.77 Å and half at 8.98 Å)", "energy_meV_per_magnetic_atom": -23}, {"order": "spins opposed in all of the Fe–Fe pairs at 4.09 Å, half at 6.77 Å and half at 8.98 Å", "energy_meV_per_magnetic_atom": -21}, {"order": "spins opposed in all of the Fe–Fe pairs at 4.09 Å, all at 6.77 Å and half at 8.98 Å", "energy_meV_per_magnetic_atom": -20}, {"order": "spins opposed in none of the Fe–Fe pairs at 4.09 Å, all at 6.77 Å and all at 8.98 Å", "energy_meV_per_magnetic_atom": -2.9}, {"order": "parallel spins", "energy_meV_per_magnetic_atom": 0}]}, "ground_state": {"method": "r²SCAN+rVV10", "program": "dft", "energy_above_hull_meV_per_atom": 29}, "notes_on_the_results": {"notes": ["By their coarse meshes of k-points, the list's energies can be several meV off.", "Spins are opposed in all of the Fe–Fe pairs at 4.08 Å. The spins form alternating (110) layers, 4.0 Å apart.", "This is the lowest state found from 16 collinear starts. The list's distances and energies, per Fe, are from rougher runs with fewer k-points, on the structure relaxed from parallel spins. With the two compared states relaxed and with the full k-points, this state lies 27 meV per Fe below parallel spins. The list leaves out further states, from −1.7 up.", "The ground state's band edges weren't searched for again with spin–orbit coupling, so its gap with that may be too wide."]}}